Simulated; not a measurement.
{"formula": "Sr2Rh2Zn", "space_group": "Immm", "property": "relaxed structure and formation energy", "method": {"name": "r²SCAN", "program": "dft", "known_error": "On alloys and other crystals with few anions or none in our tests, it missed measured formation enthalpies by 0.05 eV per atom and volumes by 1.5% on average. Its competing phases and elements may have used one too. Put on one zero, their energies agreed within 0.13 meV per atom in nine of ten, but about one magnetic run in fifty ended in another state."}, "notes": ["A learned potential took the relaxation's first steps, and DFT finished it. No distortion of lower symmetry was looked for, except any that an order of spins or orbitals brings, so the crystal may be unstable against one.", "The hull is built from a list of measured and predicted phases of these elements, in the same method. Most of those were relaxed by a learned potential and then loosely by DFT, which in a few left the potential's cell as it was.", "In our tests the cohesive energies of 22 transition metals missed by 0.4 eV per atom on average, and a compound carries its elements' errors in proportion.", "The states at the Fermi level are averaged over about 0.1 eV.", "The formation energy is relative to fcc Sr (ferromagnetic in r²SCAN, unlike the real metal; the moments lower it by about 8 meV per atom), fcc Rh and hcp Zn.", "Our list of phases has no other structure of this formula, so none was compared."], "values": {"formation_energy_eV_per_atom": -0.368, "energy_above_hull_meV_per_atom": 0, "cohesive_energy_eV_per_atom": 3.56, "band_gap_eV": 0.0, "states_at_fermi_level_per_eV_per_atom": 0.41, "unenhanced_sommerfeld_coefficient_mJ_per_K2_per_mol_of_atoms": 0.97, "density_g_per_cm3": 6.61, "volume_Å3_per_atom": 22.42, "magnetic_order": "none", "dimensions_of_bonding": 3, "is_polar": false, "nearest_neighbours_Å": {"Rh–Zn": 2.56, "Sr–Rh": 3.12}, "neighbours": {"Sr": "6 Rh (4 at 3.12 and 2 at 3.15 Å), 4 Zn (2 at 3.44 and 2 at 3.47 Å) and 5 Sr (1 at 3.68 and 4 at 3.70 Å)", "Rh": "2 Zn at 2.56 Å (109° apart), 2 Rh at 2.84 and 2.98 Å and 6 Sr (4 at 3.12 and 2 at 3.15 Å)", "Zn": "4 Rh at 2.56 Å and 8 Sr (4 at 3.44 and 4 at 3.47 Å) [icosahedron]"}, "lowest_mixture_of_other_formulas": [{"formula": "Sr3Rh3Zn", "space_group": "Cmcm", "share_of_atoms": 0.7, "formation_energy_eV_per_atom": -0.348, "structure_is_from": "Alexandria"}, {"formula": "SrRhZn", "space_group": "P4/nmm", "share_of_atoms": 0.3, "formation_energy_eV_per_atom": -0.412, "structure_is_by_analogy": true}], "energy_above_that_mixture_meV_per_atom": -1}, "structure": {"cell": {"a": 4.175, "b": 5.819, "c": 9.228}, "sites": [["Sr", "4i", 0, 0, 0.3007], ["Rh", "4g", 0, 0.2558, 0], ["Zn", "2b", 0, 0.5, 0.5]], "relaxed_in": "r²SCAN", "before_relaxation": {"source": "a calculated one, made by putting other elements into a structure from the Materials Project or the Crystallography Open Database and relaxing it with the learned potential PET-OMat", "space_group": "Immm", "cell": {"a": 4.279, "b": 5.784, "c": 9.377}, "sites": [["Sr", "4i", 0, 0, 0.3012], ["Rh", "4g", 0, 0.259, 0], ["Zn", "2b", 0, 0.5, 0.5]]}}, "notes_on_the_results": {"notes": ["The relaxed crystal is itself among the listed phases, one from OQMD.", "No lower state came from starting with parallel spins."]}, "run_times": {"relaxation_and_ground_state": ["The learned potential PET-MAD, first guess at the structure, which DFT may not use (5 atoms): 12 s on 4 vCPUs (AMD EPYC).", "r²SCAN single point, 5 runs (5 atoms): from 10 s (96 k-points, spin-polarised) to 17 s (864 k-points) on 4 vCPUs (AMD EPYC), summing to 62 s.", "r²SCAN relaxation (5 atoms, 320 k-points, 6 steps): 17 s on 4 vCPUs (AMD EPYC).", "r²SCAN relaxation (5 atoms, 864 k-points, 5 steps): 14 s on 16 vCPUs (AMD EPYC).", "r²SCAN single point with band energies (5 atoms, 480 k-points, bands at 323 k-points): 25 s on 4 vCPUs (AMD EPYC).", "Together these used 11 vCPU-minutes."]}}